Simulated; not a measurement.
{"formula": "CaSn(CO3)2", "space_group": "R-3", "property": "band gap", "method": {"name": "HSE06, without phonons or spin–orbit coupling, but for the values that name the coupling", "program": "dft"}, "notes": ["HSE06's band edges were sought on its k-mesh, at points where the ground state's bands lie at or near their edges, and where its own levels pointed to a narrower gap. So a place that symmetry doesn't fix is usually taken from those bands, and is only rough.", "The change that spin–orbit coupling makes to the gap is from HSE06 made self-consistent with it.", "Coordinates of k are in the reciprocal axes of the conventional cell."], "structure": {"cell": {"a": 5.108, "c": 17.47}, "sites": [["Ca", "3a", 0, 0, 0], ["Sn", "3b", 0, 0, 0.5], ["C", "6c", 0, 0, 0.2528], ["O", "18f", 0.0253, 0.2637, 0.7474]], "relaxed_in": "r²SCAN", "starting_structure": "a calculated one from the Alexandria database"}, "values": {"band_gap_eV": 4.81, "gap_type": "indirect", "valence_top_at": "near k = (0.24, 0.19, 0.69)", "conduction_bottom_at": "zone-boundary point k = (0.5, 0, 0.5)", "least_direct_gap_eV": 4.85, "least_direct_gap_at": "zone-boundary point k = (0.5, 0, 0.5)", "band_gap_with_spin_orbit_eV": 4.76, "least_direct_gap_with_spin_orbit_eV": 4.8}, "ground_state": {"method": "r²SCAN", "program": "dft", "energy_above_hull_meV_per_atom": 112, "band_gap_eV": 3.97, "band_gap_with_spin_orbit_eV": 3.92, "magnetic_order": "none"}, "notes_on_the_results": {"on_the_method": {"known_error": "In our tests on crystals other than halides to which it gave 4 to 6 eV, HSE06 missed 14 measured band gaps by 0.4 eV on average, nearly always too narrow, and 28 edges of absorption by as much, either way."}}, "run_times": {"this_property": ["HSE06 single point with band energies, 2 runs (10 atoms): 9 s (32 k-points, bands at 1 k-point) and 10 s (50 k-points, bands at 3 k-points) on 16 vCPUs (AMD EPYC).", "HSE06+SOC single point with band energies (10 atoms, 32 k-points, bands at 1 k-point): 48 s on 16 vCPUs (AMD EPYC).", "Together these used 18 vCPU-minutes."]}}